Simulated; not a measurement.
{"formula": "Ta2W2O11", "space_group": "C2", "property": "electric field gradients and quadrupole couplings", "method": {"name": "r²SCAN", "program": "dft", "known_error": "In our tests on 74 crystals, 83 quadrupole couplings of various elements lay typically 10% from the measured ones, and within 25% four times in five, though small ones can be far off."}, "notes": ["The gradients are for atoms at rest. Vzz is the tensor's principal value of largest size. A coupling is the size of eQVzz/h, for the isotope's tabulated quadrupole moment Q (Stone, IAEA, INDC(NDS)-0833, 2021). A site's number counts its element's sites in the structure's order.", "Spin–orbit coupling is left out, which can move the gradients at and beside Ta and W. In our tests it moved some heavy elements' by next to nothing, and Bi's in Bi₂Se₃ by over half.", "We haven't compared a gradient at W1, W2 and W3 with measurement, so the known error doesn't cover it.", "The remaining notes are on the crystal's structure and ground state.", "The gap in r²SCAN is typically 20 to 30% too narrow, by our tests.", "With spin–orbit coupling a gap in r²SCAN is usually too narrow, so it needn't be nearer the real one than the gap without."], "caution": "Some of these results are doubtful; see the notes after them.", "structure": {"cell": {"a": 12.588, "b": 7.232, "c": 13.861, "beta": 114.86}, "sites": [["Ta", "4c", 0.2332, 0, 0.2717], ["Ta", "4c", 0.2492, 0.3315, 0.9613], ["W", "2a", 0, 0.1079, 0], ["W", "2b", 0, 0.5818, 0.5], ["W", "4c", 0.2296, 0.2729, 0.4878], ["O", "4c", 0.0904, 0.3635, 0.4727], ["O", "4c", 0.095, 0.2693, 0.9717], ["O", "4c", 0.0976, 0.7361, 0.4765], ["O", "4c", 0.0937, 0.9031, 0.98], ["O", "4c", 0.1058, 0.0885, 0.1491], ["O", "4c", 0.1054, 0.5605, 0.646], ["O", "4c", 0.1995, 0.8343, 0.3528], ["O", "4c", 0.2021, 0.2155, 0.3522], ["O", "4c", 0.2136, 0.5807, 0.9925], ["O", "4c", 0.2201, 0.3408, 0.8185], ["O", "4c", 0.222, 0.0346, 0.5246]], "relaxed_in": "r²SCAN", "starting_structure": "a calculated one from the Alexandria database"}, "values": {"sites": {"Ta1": {"Vzz_1e21_V_per_m2": 35.6, "asymmetry": 0.77, "isotope": "181Ta", "quadrupole_coupling_size_MHz": 2731, "highest_NQR_line_MHz": 549}, "Ta2": {"Vzz_1e21_V_per_m2": 43.2, "asymmetry": 0.37, "isotope": "181Ta", "quadrupole_coupling_size_MHz": 3311, "highest_NQR_line_MHz": 699}, "W1": {"Vzz_1e21_V_per_m2": -22.7, "asymmetry": 0.68}, "W2": {"Vzz_1e21_V_per_m2": 20.2, "asymmetry": 0.76}, "W3": {"Vzz_1e21_V_per_m2": -20.5, "asymmetry": 0.57}, "O1": {"Vzz_1e21_V_per_m2": 2.83, "asymmetry": 0.21, "Vzz_axis": "towards a neighbouring W", "isotope": "17O", "quadrupole_coupling_size_MHz": 1.75, "highest_NQR_line_MHz": 0.521}, "O2": {"Vzz_1e21_V_per_m2": -2.53, "asymmetry": 0.95, "Vzz_axis": "at 77° to its shortest bond (to W)", "isotope": "17O", "quadrupole_coupling_size_MHz": 1.57, "highest_NQR_line_MHz": 0.418}, "O3": {"Vzz_1e21_V_per_m2": 2.8, "asymmetry": 0.19, "Vzz_axis": "at 22° to its shortest bond (to W)", "isotope": "17O", "quadrupole_coupling_size_MHz": 1.73, "highest_NQR_line_MHz": 0.515}, "O4": {"Vzz_1e21_V_per_m2": 4.16, "asymmetry": 0.48, "Vzz_axis": "at 41° to its shortest bond (to Ta)", "isotope": "17O", "quadrupole_coupling_size_MHz": 2.58, "highest_NQR_line_MHz": 0.743}, "O5": {"Vzz_1e21_V_per_m2": 4.09, "asymmetry": 0.2, "Vzz_axis": "towards a neighbouring W", "isotope": "17O", "quadrupole_coupling_size_MHz": 2.53, "highest_NQR_line_MHz": 0.753}, "O6": {"Vzz_1e21_V_per_m2": 4.01, "asymmetry": 0.13, "Vzz_axis": "at 23° to its shortest bond (to W)", "isotope": "17O", "quadrupole_coupling_size_MHz": 2.48, "highest_NQR_line_MHz": 0.741}, "O7": {"Vzz_1e21_V_per_m2": 4.03, "asymmetry": 0.53, "Vzz_axis": "at 38° to its shortest bond (to Ta)", "isotope": "17O", "quadrupole_coupling_size_MHz": 2.49, "highest_NQR_line_MHz": 0.712}, "O8": {"Vzz_1e21_V_per_m2": 1.95, "asymmetry": 0.69, "Vzz_axis": "at 23° to its shortest bond (to W)", "isotope": "17O", "quadrupole_coupling_size_MHz": 1.21, "highest_NQR_line_MHz": 0.336}, "O9": {"Vzz_1e21_V_per_m2": 3.96, "asymmetry": 1.0, "isotope": "17O", "quadrupole_coupling_size_MHz": 2.45, "highest_NQR_line_MHz": 0.65}, "O10": {"Vzz_1e21_V_per_m2": 2.73, "asymmetry": 0.38, "Vzz_axis": "at 25° to its shortest bond (to Ta)", "isotope": "17O", "quadrupole_coupling_size_MHz": 1.69, "highest_NQR_line_MHz": 0.494}, "O11": {"Vzz_1e21_V_per_m2": 3.71, "asymmetry": 0.23, "Vzz_axis": "at 28° to its shortest bond (to W)", "isotope": "17O", "quadrupole_coupling_size_MHz": 2.3, "highest_NQR_line_MHz": 0.682}}}, "ground_state": {"method": "r²SCAN", "program": "dft", "energy_above_hull_meV_per_atom": 111, "magnetic_order": "none"}, "notes_on_the_results": {"notes": ["By Löwdin's projections, O4's p orbital along the axis of Vzz holds 1.57 electrons, and the two across it 1.67 each on average; O5's p orbital along the axis of Vzz holds 1.57 electrons, and the two across it 1.68 each on average; O7's p orbital along the axis of Vzz holds 1.56 electrons, and the two across it 1.66 each on average. These counts move charge from anions to cations, so they compare only between sites with like neighbours, and to about 0.03 electron. In our tests an imbalance of under 0.2 electron followed the gradient poorly.", "Where the asymmetry is near 1, Vzz's sign and axis say little.", "The remaining notes are on the crystal's structure and ground state.", "Another structure of this formula, one from OQMD in space group R-3m, lies 77 meV per atom below the crystal."]}, "run_times": {"this_property": ["r²SCAN single point with electric field gradients (30 atoms, 75 k-points): 42 s on 16 vCPUs (AMD EPYC).", "r²SCAN single point (30 atoms, 75 k-points): 32 s on 16 vCPUs (AMD EPYC).", "Together these used 20 vCPU-minutes."]}}